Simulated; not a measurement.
{"formula": "DyMg", "space_group": "Pm-3m", "property": "surface energy and work function", "of": {"face": "(1 1 1)", "termination": "half a plane of Mg, with Dy at 1.09 Å beneath it as cut"}, "method": {"name": "r²SCAN on a slab", "program": "our DFT code", "known_error": "In our r²SCAN tests, work functions were 0.2 eV too low on average and up to 0.7 (37 faces of 16 crystals), and five elements' mean surface energies within 21% of measurement; compounds' are untested."}, "notes": ["The surface stress is rough: in our test on one face of a metal, it went from 0.8 to 1.9 N/m with the mesh and the thickness.", "The cut leaves half of one plane on each side, and a face that ends in a whole plane can have very different values.", "The cut breaks 24.1 Dy–Mg (3.28 Å) and 12.1 Dy–Dy (3.79 Å) bonds per nm², for the two new faces together.", "The slab is bare and stoichiometric. A learned potential (PET-OMat) chose its cut and starting positions, from which r²SCAN relaxed it. A reconstruction may have been missed, and no other thickness was tried.", "The remaining notes are on the crystal's structure and ground state.", "Dy is calculated as trivalent, with its 4f electrons held in the core, so their moment and levels are left out. Its PAW file is pslibrary's, regenerated with an added f projector that was set by agreement with VASP."], "caution": "The crystal's structure or ground state is in some doubt; see the notes after the results.", "values": {"surface_energy_J_per_m2": 1.18, "work_function_eV": 3.05, "tensile_surface_stress_averaged_over_directions_N_per_m": 0.7, "outer_atoms_move_out_from_slab_middle_A": {"Mg": -0.25}}, "structure": {"cell": {"a": 3.789}, "sites": [["Dy", "1a", 0, 0, 0], ["Mg", "1b", 0.5, 0.5, 0.5]], "relaxed_in": "r²SCAN", "starting_structure": "a measured one from the Crystallography Open Database", "slab": {"atoms": 28, "thickness_A": 15.3, "surface_cell": {"a": 5.36, "b": 9.28, "gamma": 90.0}}}, "ground_state": {"method": "r²SCAN", "program": "our DFT code", "energy_above_hull_meV_per_atom": 0, "magnetic_order_without_4f_moments": "none"}, "notes_on_the_results": {"notes": ["Another cut of this face gives 1.21 J/m², as the mean of its two sides.", "The remaining notes are on the crystal's structure and ground state.", "Learned potentials relaxed some other structures of this formula and put them higher, and DFT didn't calculate them, so one may still be lower."]}, "run_times": {"this_property": ["The learned potential PET-OMat, first guess at the structure, which DFT may not use (2 atoms): 13 s on 4 vCPUs (Intel Xeon).", "The learned potential PET-OMat, screening and relaxations of candidate slabs, 3 runs (at most 112 atoms): from 19 s (1 face) to 47 s (8 faces) on 16 vCPUs, summing to 92 s.", "Our DFT code, r²SCAN relaxation in a fixed cell, 3 runs (cell with vacuum): from 15 s (14 atoms, 49 k-points, 4 steps) to 62 s (28 atoms, 28 k-points, 4 steps) on 16 vCPUs (Intel Xeon), summing to 1.7 min.", "Our DFT code, r²SCAN single point, 3 runs (cell with vacuum): from 12 s (14 atoms, 121 k-points) to 2.4 min (28 atoms, 66 k-points) on 16 vCPUs (Intel Xeon), summing to 3.2 min.", "Our DFT code, r²SCAN single point, 2 runs: 28 s (2 atoms, 3,630 k-points) and 74 s (4 atoms, 1,980 k-points) on 4 vCPUs (Intel Xeon).", "Our DFT code, r²SCAN single point, 3 runs: from 6 s (2 atoms, 4,050 k-points) to 31 s (8 atoms, 225 k-points, cell with vacuum) on 4 vCPUs (Intel Xeon 6975P-C), summing to 51 s.", "Our DFT code, r²SCAN relaxation in a fixed cell (8 atoms, 100 k-points, cell with vacuum, 3 steps): 18 s on 4 vCPUs (Intel Xeon 6975P-C).", "Together these used 1.9 vCPU-hours.", "These runs were for 4 cuts of its faces together."]}}